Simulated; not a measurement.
{"formula": "LiInP2O7", "space_group": "P2_1", "property": "Bader charges", "method": {"name": "r²SCAN, with Bader's analysis of the density", "program": "our DFT code", "known_error": "In our tests on over 100 crystals, our DFT code's and VASP's mean charges of an element differed by 0.01 e in the median, and by about 0.3 e at most, in perchlorates, where our DFT code's match a calculation with all the electrons."}, "notes": ["Sites are numbered by element in the order of the structure's list, and are given only where an element's atoms differ by 0.05 e or more.", "A Bader charge is not an oxidation state: in a salt it's usually smaller, and in an alloy it also counts how the atoms share the space.", "Our own script averages the atoms' charges, and gives any maximum of the density on a bond between two like atoms of a non-metal or metalloid to those atoms.", "The remaining notes are on the crystal's structure and ground state.", "The gap in r²SCAN is typically 20 to 30% too narrow, by our tests."], "structure": {"cell": {"a": 4.915, "b": 8.461, "c": 7.098, "beta": 109.65}, "sites": [["Li", "2a", 0.1883, 0, 0.1676], ["In", "2a", 0.2165, 0.3579, 0.2326], ["P", "2a", 0.2012, 0.0706, 0.5776], ["P", "2a", 0.4039, 0.6771, 0.0314], ["O", "2a", 0.0682, 0.5444, 0.3697], ["O", "2a", 0.1377, 0.1524, 0.3766], ["O", "2a", 0.2101, 0.8226, 0.9934], ["O", "2a", 0.2336, 0.5234, 0.0047], ["O", "2a", 0.3658, 0.9183, 0.5802], ["O", "2a", 0.3915, 0.1751, 0.0885], ["O", "2a", 0.4051, 0.1939, 0.7365]], "relaxed_in": "r²SCAN", "starting_structure": "a calculated one from the Materials Project"}, "values": {"mean_charges_e": {"Li": 0.92, "In": 2.13, "P": 3.89, "O": -1.55}, "charges_of_unlike_sites_e": {"O1": -1.51, "O2": -1.54, "O3": -1.55, "O4": -1.55, "O5": -1.52, "O6": -1.55, "O7": -1.61}, "mean_basin_volumes_Å3": {"Li": 3.5, "In": 11.3, "P": 2.8, "O": 16.6}}, "ground_state": {"method": "r²SCAN", "program": "our DFT code", "energy_above_hull_meV_per_atom": 0, "magnetic_order": "none"}, "run_times": {"this_property": ["Our DFT code, r²SCAN single point with Bader charges (22 atoms, 144 k-points): 20 s on 16 vCPUs (AMD EPYC)."]}}